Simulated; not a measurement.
{"formula": "ScMn11B", "space_group": "P1", "property": "altermagnetism and spin splitting", "method": {"name": "r²SCAN", "program": "dft", "known_error": "Its classing of a given order agreed with a second analysis for all 137 antiferromagnets in our tests, so it is as sure as the calculated order and structure."}, "notes": ["These values belong to the calculated collinear order, which may well not be the real one, and another order would have others.", "The remaining notes are on the crystal's structure and ground state.", "A non-collinear magnetic order, of which none was calculated, may be lower.", "r²SCAN can give a metal moments that are too large, or that the real one lacks, and can choose the wrong order.", "r²SCAN's large moments on Mn made several metals' volumes over 5% too large in our tests."], "structure": {"cell": {"a": 4.837, "b": 6.442, "c": 6.624, "alpha": 84.06, "beta": 68.61, "gamma": 71.34}, "sites": [["Sc", "1a", 0, 0, 0], ["Mn", "1a", 0.0017, 0.6556, 0.3664], ["Mn", "1a", 0.0097, 0.3741, 0.6641], ["Mn", "1a", 0.0096, 0.4982, 0.0267], ["Mn", "1a", 0.0144, 0, 0.5263], ["Mn", "1a", 0.3168, 0.2145, 0.2168], ["Mn", "1a", 0.3528, 0.6355, 0.6549], ["Mn", "1a", 0.4922, 0.0036, 0.5284], ["Mn", "1a", 0.499, 0.7731, 0.2168], ["Mn", "1a", 0.5341, 0.2373, 0.7948], ["Mn", "1a", 0.6618, 0.3463, 0.3603], ["Mn", "1a", 0.6946, 0.7756, 0.8073], ["B", "1a", 0.5259, 0.4832, 0.0249]], "relaxed_in": "r²SCAN", "starting_structure": "a calculated one from the Alexandria database"}, "values": {"is_altermagnet": false, "largest_spin_moment_within_a_sphere_μB": 3.57}, "ground_state": {"method": "r²SCAN", "program": "dft", "energy_above_hull_meV_per_atom": 128, "magnetic_order": "antiferromagnetic"}, "notes_on_the_results": {"notes": ["In the calculated order, spins are opposed in all of the Mn4–Mn7 pairs at 2.32 Å and in all of the Mn4–Mn9 pairs at 2.48 Å. An element's sites are numbered as they come in the structure. The real crystal's pattern can be another.", "It isn't an altermagnet, since a translation takes one spin's atoms to the other's, which makes the two spins' bands the same at every k-point. None of the orders that were searched is one.", "The remaining notes are on the crystal's structure and ground state.", "The crystal's relaxation began in space group C2/m with 13 atoms in the primitive cell, and didn't keep that symmetry."]}}